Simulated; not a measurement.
{"film": "amorphous In–Ga oxide (In:Ga = 2:1)", "defect": "one H in an oxygen vacancy", "series": "Single H atoms in oxygen vacancies in amorphous In–Ga oxide (In:Ga = 2:1), from site to site", "method": "Plane-wave PAW DFT in our DFT code, at the one k-point (¼, ¼, ¼) and at the film's own fixed lattice. r²SCAN found the structures, with the middle of a smooth cutoff at 330 eV in the searches and then at 540 eV. HSE06, DD-PBE0 and HISS are single points at those structures, at 510 eV. DD-PBE0 has 1/ε∞ = 0.259 of exact exchange, by the film's calculated ε∞, and HISS is a double range-separated hybrid. An even number of electrons was relaxed without spin, and then tested for a lower magnetic state in r²SCAN, but in the hybrids only at saddles with a narrow gap. \"HSE06, relaxed\" is no single point, but has each structure converged again in HSE06. At each charge DFT relaxed starting structures about the site, and for a full shell that stayed there a learned potential proposed more. The lowest form at the site was taken, which needn't be the lowest in the cell. Where hops were searched, it then settled, step by step, into any lower minimum that it reaches with its electrons kept, either over less than 0.2 eV or, if that minimum is no hop away, by a way no higher than its lowest hop. Values are for the settled form unless they say otherwise. Only forms with the H on metal were searched, and a hydroxyl beside trapped electrons may lie lower. Further electrons count as the defect's if a metal within 4.2 Å of the H has a good share of them, so their trap may be a new bond beside it. Some starts at −1 moved metals or an O by 1 to 3 Å to make room for one, and how fast such a form arises is unknown. The learned potential followed up only the first round of those starts, and only where that gave a new or lower form. A formation energy has the Fermi level at the conduction edge, counts O from ½O₂ and H from ½H₂ at rest, and has Kumagai and Oba's correction for a charge's images. A level (q/q′) is the Fermi level at which those charges tie. Levels are counted from the same method's conduction edge in the perfect cell, with its atoms at rest, so a negative one is in the gap and a positive one in the band. That edge is at Γ, from a 2×2×2 mesh. Electrons that spread over more than a quarter of the atoms are the band's, and give no value. Atoms' shares and charges, lengths and harmonic wavenumbers are r²SCAN's. A free energy adds the ideal gas and three modes for each atom that comes or goes, and no other change in the film's vibrations or edges. To see whether the glass itself had relaxed, each full shell's form was undone, with any missing O put back in the best of up to 25 holes. A form one hop away wasn't, and may include such a gain. It's the end of one of the lowest few hops, and others may end lower. In, Ga and Zn count as bonded to O within 2.65, 2.35 and 2.5 Å, and to H within 2.45, 2.2 and 2.25. A bond to O is broken or made if it passes that by 0.15 Å on both sides. Coordinates are in Å from the O, the vacant site, the H or the middle of two H.", "film's_making": "The film is modelled by 8 cubic, periodic and stoichiometric cells of 180 atoms, with no surface and no hydrogen of their own. A learned potential cooled each from a melt, at 10 K/ps from 1,900 to 700 K, at no pressure. r²SCAN relaxed the cells to zero pressure, though a cube keeps a shear stress of about 1 GPa, and aged them: it put a vacancy (neutral, and +2) or a proton at each O, or a hydride beside each metal atom, relaxed, undid that and relaxed again, and kept any form that was over 0.04 eV lower with no O–O or metal–metal bond. A wider search can still find lower ones. A sputtered or ALD film isn't made so, and its structure may differ.", "known_errors": "At 34 sites r²SCAN's search was repeated with twice the effort and another seed. Of their 60 forms, 49 kept their energy within 0.05 eV. Seven came out lower, by up to 0.4 eV (about 30% of r²SCAN's gap), and four higher, by up to 0.75. Forms in five compositions were relaxed again in cells eight times as large, in r²SCAN at the lower cutoff and with no new search. Some bare vacancies then gave their electrons to the band, and fell by 0.4 to 1.5 eV (30% of r²SCAN's gap or more), so the small cell can hold forms that a film wouldn't. They were all three neutral ones whose filled level lay within 0.3 eV of the conduction edge, three of 13 from there to 0.7, and seven of nine at +1 within 0.6, but none of 13 deeper forms. With electrons kept at the defect, 39 levels moved by 0.05 eV (root mean square; 4% of that gap), and 81 formation energies by 0.06, but 20 others, in which more than five atoms move over 0.5 Å, by 0.18 (15%). At the same structures, 16 r²SCAN levels differed in VASP by 0.04 eV, and 40 formation energies by 0.07 (root mean squares; 3 and 5% of the gap). From each method's conduction edge, 29 levels lay on average 0.57 eV higher in r²SCAN than in the RPA with G₀W₀'s edge, and 0.40 higher in HSE06 (19 and 14% of G₀W₀'s gap). DD-PBE0's and HISS's differed from the RPA's by 2 and 5% of it (root mean squares), though their gaps are 17% wider. Those tests were made before starts that rearrange the film were added at −1. With about twice the starts, that form's energy then stayed within 0.05 eV at 11 of 16 sites, fell at two, by up to 0.7 eV (about half of r²SCAN's gap), and rose at three, by up to 0.5. In cells eight times as large, 20 forms with two electrons trapped beside one H were relaxed again too. Five of the nine whose filled level lay over r²SCAN's conduction edge or within 0.3 eV of it gave them to the band, but none of 11 deeper ones. With their electrons kept, their levels moved by 0.05 eV (root mean square; 3% of r²SCAN's gap). ", "lab_check": "We found no measured thermodynamic level or formation energy of this defect in an amorphous film, so those and their trends with composition are unchecked. In crystalline ZnO, r²SCAN makes H on an O site a shallow donor, as is observed. Five of hydrogen's harmonic wavenumbers in crystalline ZnO and In₂O₃ were 5.3% from measured ones in r²SCAN (root mean square, with the stretches' anharmonicity taken out), which just misses our bar of 5%. This defect's two were 8% low and 5% high. HSE06's gap of amorphous InGaZnO₄ is 21% under measured ones, and DD-PBE0's and HISS's are 8 to 9% over.", "cell": {"atoms": "In48 Ga24 O108", "side_Å": 13.19, "film's_density_g/cm³": 6.44}, "site": "cell 4, site 80 (In2Ga), an O that was chosen at random, apart from its cell's others", "that_O_in_the_perfect_film": {"its_metals_(and_how_many_O_each_has)": "Ga at 1.85 Å (4 O), In at 2.07 Å (6 O), In at 2.11 Å (6 O)", "Bader_charge_e": -1.3, "electron's_potential_energy_over_the_mean_at_O_eV": 0.09, "atoms_within_3.5_Å_xyz": "O 0.00 0.00 0.00; Ga 0.10 1.61 -0.91; In 1.71 -0.93 0.71; In -1.66 0.19 1.29; O -1.56 2.19 -0.14; O 0.69 -2.81 0.60; O 1.32 2.68 0.09; O 2.87 0.10 -0.86; O -2.84 -1.16 0.18; O 2.33 0.89 1.89; O 0.33 1.58 -2.72; O -0.64 1.14 2.91; O -1.39 -1.70 2.46; In -1.68 -2.85 0.65"}, "cell's_gap_eV": {"r²SCAN": 1.5, "HSE06": 2.51, "DD-PBE0": 3.29, "HISS": 3.47, "HSE06, relaxed": 2.59}, "calculated_static_permittivity_in_the_correction": 14.8, "charges": [{"charge": "+1", "starting_structures": "28", "hydrogen_is": "H on metal", "hydrogen": [{"nearest_O_Å": 2.599, "its_metals": "Ga at 1.73 Å (3 O), In at 2.06 Å (5 O), In at 2.34 Å (5 O)", "Bader_charge_e": -0.5}], "from_the_chosen_site_Å": 0.23, "film's_change": {"furthest_move": "O by 0.36 Å"}, "atoms_within_3.5_Å_xyz": "H 0.00 0.00 0.00; Ga -0.04 1.50 -0.87; In 1.57 -1.06 0.79; In -1.91 0.10 1.35; O -1.72 1.95 -0.09; O 2.65 -0.02 -0.77; O 1.14 2.54 0.16; O 0.47 -2.84 0.63; O 2.12 0.75 1.95; O 0.14 1.37 -2.65; O -2.74 -1.19 0.03; O -0.83 1.03 2.85; O -1.67 -1.79 2.47", "H's_wavenumbers_cm⁻¹": [1340, 933, 672], "formation_energy_eV": {"r²SCAN": 3.34, "HSE06": 3.34, "DD-PBE0": 3.69, "HISS": 3.97, "HSE06, relaxed": 3.4}, "of_which_the_images'_correction_in_r²SCAN_eV": 0.09, "a_lower_form_one_hop_away": {"hop": "from H on metal to a hydroxyl", "barrier_in_r²SCAN_eV": 1.44, "formation_energy_eV": {"r²SCAN": 2.96, "HSE06": 2.91, "DD-PBE0": 3.28, "HISS": 3.73, "HSE06, relaxed": 2.96}}, "to_add_for_a_free_energy_eV": {"for its O, against 0.2 bar of O₂": {"100 °C": -0.4}, "for its H, against 0.05 bar of H₂": {"100 °C": 0.3}, "note": "Those two gases can't be in equilibrium together. In H₂, water sets a far lower potential for O, which wasn't calculated."}}, {"charge": "0", "starting_structures": "5, of which 3 gave electrons to the conduction band", "hydrogen_is": "H on metal", "hydrogen": [{"nearest_O_Å": 2.8, "its_metals": "In at 1.88 Å (5 O), In at 1.93 Å (5 O)", "Bader_charge_e": -0.45}], "trapped_electrons": {"of_the_highest_filled_level": "Ga with 3 O has 32% (and gains 0.61 e), In with 5 O has 7% (and gains 0.09 e)", "closest_of_those_metals": "Ga–In at 3.14 Å, against 4.43 in the perfect film"}, "from_the_chosen_site_Å": 0.1, "film's_change": {"furthest_move": "Ga by 2.83 Å", "move_over_0.5_Å": "1 Ga, 5 O and 2 In", "bonds_broken": "4 In–O and 3 Ga–O", "bonds_made": "4 In–O and 2 Ga–O"}, "trapped_electrons'_Kohn–Sham_level_eV": {"r²SCAN": -0.29, "HSE06": -0.83, "DD-PBE0": -1.56, "HISS": -1.47, "HSE06, relaxed": -0.95}, "formation_energy_eV": {"r²SCAN": 5.72, "HSE06": 5.43, "DD-PBE0": 5.45, "HISS": 5.66, "HSE06, relaxed": 5.44}}, {"charge": "−1", "starting_structures": "66, of which 46 gave electrons to the conduction band, 2 trapped their charge elsewhere in the film and 4 went to another place or bonding", "hydrogen_is": "H on metal", "hydrogen": [{"nearest_O_Å": 2.406, "its_metals": "In at 1.76 Å (5 O), In at 2.43 Å (6 O)", "Bader_charge_e": -0.44}], "trapped_electrons": {"of_the_highest_filled_level": "Ga with 3 O has 18% (and gains 0.60 e), In with 4 O has 16% (and gains 0.57 e)", "closest_of_those_metals": "Ga–In at 2.65 Å, against 3.41 in the perfect film"}, "from_the_chosen_site_Å": 1.33, "film's_change": {"furthest_move": "In by 1.04 Å", "move_over_0.5_Å": "2 In and 2 O", "bonds_broken": "3 In–O", "bonds_made": "3 In–O"}, "atoms_within_3.5_Å_xyz": "H 0.00 0.00 0.00; In -0.68 0.78 1.42; O -2.24 -0.68 0.56; In -0.68 -2.18 0.82; In 2.51 -0.05 -0.15; In -1.99 -0.65 -1.53; O 1.77 -1.88 0.62; Ga 1.36 2.24 -0.83; O -0.70 -2.36 -1.29; O -0.33 2.83 -0.07; O -0.20 -1.10 2.65; O -1.36 1.17 -2.49; O 0.42 1.76 2.92", "H's_wavenumbers_cm⁻¹": [1604, 837, 549], "trapped_electrons'_Kohn–Sham_level_eV": {"r²SCAN": -0.04, "HSE06": -0.6, "DD-PBE0": -1.32, "HISS": -1.14, "HSE06, relaxed": -0.84}, "formation_energy_eV": {"r²SCAN": 5.57, "HSE06": 5.04, "DD-PBE0": 4.72, "HISS": 4.94, "HSE06, relaxed": 4.92}, "of_which_the_images'_correction_in_r²SCAN_eV": 0.07, "to_add_for_a_free_energy_eV": {"for its O, against 0.2 bar of O₂": {"100 °C": -0.4}, "for its H, against 0.05 bar of H₂": {"100 °C": 0.3}, "note": "Those two gases can't be in equilibrium together. In H₂, water sets a far lower potential for O, which wasn't calculated."}}], "level_(+1/−1)_from_the_conduction_edge_eV": {"r²SCAN": 1.11, "HSE06": 0.85, "DD-PBE0": 0.51, "HISS": 0.48, "HSE06, relaxed": 0.76}, "that_level_with_the_lower_forms_one_hop_away_eV": {"r²SCAN": 1.3, "HSE06": 1.06, "DD-PBE0": 0.72, "HISS": 0.61, "HSE06, relaxed": 0.98}, "stable_charge_at_the_conduction_edge,_before_any_hop": {"r²SCAN": "+1", "HSE06": "+1", "DD-PBE0": "+1", "HISS": "+1", "HSE06, relaxed": "+1"}, "those_methods_agree_on_it": true, "notes": ["At charge 0, in r²SCAN, the highest filled level lies over the conduction edge or within 0.6 eV of it, so in a larger cell the band may take its electrons.", "At charge −1, in r²SCAN, the highest filled level lies over the conduction edge or within 0.3 eV of it, so in a larger cell the band may take its electrons.", "At charge −1, a start in which the vacancy or its H went to another place or bonding lay 0.3 eV lower in the search."], "note_on_the_runs": "A run of rough relaxations has up to four, with the time of all and the steps of the longest.", "run_times": ["rough r²SCAN relaxations of a search, in our DFT code, 12 runs (180 atoms): 63 to 497 s each on 8 vCPUs (AMD EPYC).", "relaxations with a learned potential, and not DFT, 2 runs (180 atoms): 8 to 10 s each on one shared H100.", "rough r²SCAN relaxations of a search, in our DFT code, 34 runs (180 atoms): 168 to 4,062 s each on 4 vCPUs (AMD EPYC, Intel Xeon).", "r²SCAN relaxation and single point, in our DFT code, 3 runs (180 atoms): 180 to 1,370 s each on 8 vCPUs (AMD EPYC, Intel Xeon).", "single points in HSE06, DD-PBE0, HISS, with the search for lower states, in our DFT code, 2 runs (180 atoms): 43 to 53 s each on one H200.", "HSE06 relaxation and single point, in our DFT code, 2 runs (180 atoms): 22 to 27 s each on one H200.", "r²SCAN force constants by finite differences, in our DFT code, 3 runs (180 atoms): 167 to 498 s each on 8 vCPUs (AMD EPYC, Intel Xeon).", "single points in HSE06, DD-PBE0, HISS, with the search for lower states, in our DFT code, 2 runs (180 atoms): 58 to 185 s each on one H100.", "HSE06 relaxation and single point, in our DFT code, 2 runs (180 atoms): 35 to 109 s each on one H100.", "the molecule O₂ in each method, in our DFT code (2 atoms): 82 s on one H200.", "the molecule H₂ in each method, in our DFT code (2 atoms): 61 s on one H200.", "rough r²SCAN relaxations of a search, in our DFT code (180 atoms): 8 s on one H200.", "r²SCAN relaxation and single point, in our DFT code (180 atoms): 13 s on one H200.", "single points in r²SCAN, HSE06, DD-PBE0, HISS, with the search for lower states, in our DFT code (180 atoms): 131 s on one H200.", "single points in HSE06, with the search for lower states, in our DFT code (180 atoms): 43 s on one H200."]}